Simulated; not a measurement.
{"formula": "KHgRu2O8", "space_group": "P-1", "property": "refractive index and optical absorption", "method": {"name": "r²SCAN by independent particles, moved to HSE06's gap, without excitons, local fields, phonons or spin–orbit coupling", "program": "dft", "known_error": "We have no test on magnets, and in our tests on 54 other crystals with direct gaps over 1.2 eV, it missed the refractive index measured below the gap by 3% on average."}, "notes": ["Spin–orbit coupling, which is left out, may change the gap and this spectrum.", "The onsets share the error of HSE06's gap. In our one test on a magnet of a 4d or 5d metal HSE06's gap was about 2 eV wider than the measured one, and in 44 magnetic insulators of 3d metals it missed by 0.7 eV on average.", "The remaining notes are on the crystal's structure and ground state.", "The magnetic orders were compared without spin–orbit coupling, which is strong on Ru, and can change which is lowest.", "r²SCAN can choose the wrong magnetic order, or give one to a crystal that really has none."], "caution": "Some of these results are doubtful; see the notes after them.", "values": {"refractive_index_at_long_wavelengths": 3.51, "electronic_permittivity": 12.3, "refractive_index_at_589_nm": 1.61, "refractive_index_at_589_nm_by_polarisation": {"at 27° from a": 0.97, "at 54° from b": 1.83, "nearly perpendicular to the ab plane": 2.02}, "birefringence_at_long_wavelengths": 1.366, "birefringence_at_589_nm": 1.05, "abbe_number": null, "onset_of_direct_absorption_at_1_per_μm_eV": 0.62, "onset_above_band_gap_eV": 0.25, "onset_of_direct_absorption_at_10_per_μm_eV": 0.78, "direct_absorption_at_589_nm_per_μm": 14, "efficiency_of_an_ideal_solar_cell_0.5_μm_thick_by_direct_absorption_percent": 7.6}, "structure": {"cell": {"a": 5.78, "b": 5.972, "c": 6.701, "alpha": 66.39, "beta": 82.69, "gamma": 62.31}, "sites": [["K", "1a", 0, 0, 0], ["Hg", "1f", 0.5, 0, 0.5], ["Ru", "2i", 0.1852, 0.5602, 0.7036], ["O", "2i", 0.1327, 0.3116, 0.2164], ["O", "2i", 0.1483, 0.6973, 0.4205], ["O", "2i", 0.3576, 0.2086, 0.7777], ["O", "2i", 0.3587, 0.7043, 0.7622]], "relaxed_in": "r²SCAN", "starting_structure": "a calculated one from the Alexandria database"}, "ground_state": {"method": "r²SCAN", "program": "dft", "energy_above_hull_meV_per_atom": 90, "magnetic_order": "antiferromagnetic"}, "notes_on_the_results": {"notes": ["Every transition is moved up by 0.47 eV, which makes the least direct gap 0.62 eV, as in HSE06. The band gap in HSE06 is 0.38 eV, and without phonons nothing is absorbed between the two.", "The transition across r²SCAN's least direct gap is forbidden or nearly so: its Kane energy 2|p|²/m is under 0.01 eV. No transition at that point up to 3.0 eV higher has a mean Kane energy of 1 eV.", "Some polarisation reaches 1 per μm at 0.62 eV, and at 0.71 eV all of them do, a spread of 0.09 eV. The first polarisation lies at 31° from a and the last at 43° from c, 78° apart.", "Up to 8 eV, the mean ε₂, smoothed by 0.1 eV, has 6 peaks, of which the lowest in energy and the most prominent are 13 at 1.1 eV, 5.6 at 3.6 eV, 6.0 at 6.0 eV and 5.8 at 7.1 eV.", "Light of 589 nm lies above the direct gap, so the index there is the real part of a complex one, which we haven't tested and which can change fast with the wavelength. The mean index doesn't rise from 656 nm to 486, where it is 1.93 and 1.59, so it has no Abbe number.", "Sunlight (AM1.5G) offers 67.2 mA/cm² above the band gap of 0.38 eV, of which a film 500 nm thick on a mirror, with no reflection at its front, absorbs 61.4 by direct transitions. With only the radiative loss of a perfect absorber with that gap, a film's efficiency would be 7.6%. That is as uncertain as the absorption near the edge.", "The shift exceeds the gap that it corrects, so the strength of the absorption near the edge is uncertain. Where that absorption is strong, the index is uncertain too, even at long wavelengths. In a magnet one shift for all transitions is crude, and those within an ion's own shell, which colour many such crystals, are missing. If p, d or f levels of Hg form a band edge, spin–orbit coupling mixes them, which can brighten a weak or forbidden transition, though not one that parity forbids, and can shrink the spread between polarisations.", "HSE06 can hold up moments and open a false gap in a compound of a 4d or 5d metal that is really a metal, as many ruthenates and molybdates are.", "The remaining notes are on the crystal's structure and ground state.", "The crystal's relaxation began in space group C2/m with 12 atoms in the primitive cell, and didn't keep that symmetry.", "Without a U, the gap in r²SCAN of a compound with moments on an open d shell can be several times too narrow."]}, "run_times": {"this_property": ["HSE06 single point with band energies, 4 runs (24 atoms, 18 k-points, spin-polarised): from 42 s (bands at 8 k-points) to 99 s (bands at 15 k-points) on 16 vCPUs, summing to 5.1 min.", "PBEsol+U single point, 4 runs (24 atoms, 8 k-points, spin-polarised): 13 to 42 s each on 4 vCPUs (Intel Xeon), summing to 92 s.", "PBEsol+U search for the lowest filling of the orbitals (24 atoms, 8 k-points, spin-polarised, light settings): 92 s on 4 vCPUs (Intel Xeon).", "r²SCAN single point with independent-particle optics (24 atoms, 120 k-points, 60-point k-mesh for the optics, 207 bands, k·p interpolation between the k-points, spin-polarised): 57 s on 16 vCPUs (AMD EPYC).", "r²SCAN single point with independent-particle optics (24 atoms, 120 k-points, 1 k-point for the optics, 49 empty bands, spin-polarised): 2.8 min on 16 vCPUs (Intel Xeon).", "Together these used 2.6 vCPU-hours."]}}